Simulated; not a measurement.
{"molecule": "SO3", "what": "The cross section and rate for the ionisation of sulfur trioxide by electrons, with its polarisability, in the gas", "formula": "O3S", "about": "Each species is calculated as one molecule in vacuum, in its lowest form found. Molecules are chosen to fill series, and some have never been made.", "series": ["The ions of MO3, in the gas", "The ions of SOₙ, in the gas"], "method": {"structure": "The lowest form found of the neutral, a singlet, from starts that the learned potential OrbMol-v2 proposed. It was relaxed in ωB97X-D3(BJ), in PySCF.", "cross_section": "The binary-encounter-Bethe (BEB) model of Kim and Rudd (Phys. Rev. A 50, 3954), a formula with no fitted constant, on the binding and kinetic energies of Hartree–Fock orbitals from PySCF 2.15.1. Those are in def2-TZVP. The level with the largest share (100%) of the orbital that ωB97X-D3(BJ)'s ion lacks is moved to ωB97M-V's vertical ionisation energy, as is any that lies above that, and the others keep Hartree–Fock's energies, which are often too deep. The rates depend strongly on those levels, so they're rougher than the peak. It's the total over all the ions that a collision gives, but leaves out excitation followed by autoionisation. Orbitals of like energies are listed together. Atoms beyond Ne have that basis uncontracted, and SBKJC core potentials, after Huo and Kim (Chem. Phys. Lett. 319, 576). Ionisation from those cores is left out.", "on_G₀W₀'s_levels": "The same sum, on ωB97X-D3(BJ)'s orbitals in that basis, with their binding energies from PySCF's G₀W₀ (density-fitted, by analytic continuation), and with no level moved. Each estimates a band of the photoelectron spectrum, without spin–orbit coupling, though beyond about 20 eV a real band often breaks up into satellites. Levels that DFT puts deeper than 40 eV only keep DFT's energies, and are marked so. A level's make-up is Löwdin's, in the free atoms' orbitals.", "dipole_and_polarisability": "ωB97M-V without its VV10 term, in PySCF, with all electrons in x2c-TZVPPall and diffuse functions. The polarisability is the electronic part alone, from the dipole in small static fields."}, "checks_against_measurements": ["On 13 measured peak cross sections of main-group molecules (etchants, CO2 and halides of Si, Ga, Ge and Sn), BEB on Hartree–Fock's levels is off by a mean of 1.54 Å² (20.6%), and it misses the limits that were set beforehand (20% in values, 50% in their differences, and 85% of those with the right sign). Its mean signed error is -9.8%, and its largest is 3.71 Å². Its differences between related molecules are 38% off, and 10 of the 11 that are clearly not zero have the right sign. On those 13, BEB on G₀W₀'s levels is off by 22.7%, and misses the limits too. On 7 more (alcohols, oxides of nitrogen and C2H2), which are too few to judge, the two are off by 12.5% and 20.6%, or 16.1% and 19.5% with a rough value for SiMe4.", "The rates, and the cross sections away from the peak, aren't checked.", "On 240 measured photoelectron bands up to 20 eV, of 50 small closed-shell molecules with no metal (matched in order), G₀W₀ is off by a mean of 0.24 eV (1.6%) and at most 1.0 eV, which passes the limit of 3% that was set beforehand. On 58 measured first bands of closed shells, many with heavy atoms, G₀W₀ is off by a mean of 0.15 eV (1.3%) and at most 0.5 eV, which passes the limit of 3% that was set beforehand. Radicals' aren't checked.", "On 16 measured polarisabilities (of hydrides, halides, three metallocenes and OsO4), ωB97M-V is off by a mean of 0.31 Å³ (3.6%), which passes the limit of 6% that was set beforehand, as do its trends. It had no case like this one, so this counts as unchecked."], "vertical_ionisation_energy_eV": {"ωB97M-V": 12.98, "PBE0-D3(BJ)": 12.77, "r²SCAN-D4": 12.46, "B2GP-PLYP-D3(BJ)": 12.8, "CCSD(T)": 12.89}, "Hartree–Fock_orbitals_[binding_eV,kinetic_eV,electrons]": [[14.6, 69.3, 2, "moved to the ionisation energy"], [15.6, 59.3, 4], [17.0, 62.9, 4], [20.3, 58.2, 4], [20.4, 38.9, 2], [23.6, 63.3, 2], [39.2, 73.2, 4], [43.1, 52.1, 2], [562.0, 794.5, 6]], "BEB_cross_section_Å²": {"15 eV": 0.0884, "20 eV": 0.733, "30 eV": 2.55, "50 eV": 4.54, "70 eV": 5.36, "100 eV": 5.68, "200 eV": 5.07, "500 eV": 3.25, "1000 eV": 2.04}, "its_peak": {"eV": 105, "Å²": 5.69}, "BEB_rate_coefficient_for_Maxwellian_electrons_m³_per_s": {"kT = 2 eV": {"value": 1.8e-17, "with_the_methods'_highest_and_lowest_ionisation_energies": [1.8e-17, 2.2e-17]}, "kT = 3 eV": {"value": 2.7e-16, "with_the_methods'_highest_and_lowest_ionisation_energies": [2.7e-16, 3e-16]}, "kT = 5 eV": {"value": 3e-15, "with_the_methods'_highest_and_lowest_ionisation_energies": [3e-15, 3.2e-15]}, "kT = 10 eV": {"value": 2.4e-14, "with_the_methods'_highest_and_lowest_ionisation_energies": [2.4e-14, 2.5e-14]}}, "on_G₀W₀'s_levels": {"G₀W₀_levels_[binding_eV,kinetic_eV,electrons,make-up]": [[13.0, 71.4, 2, "99% O 2p"], [14.4, 61.9, 4, "96% O 2p"], [15.3, 63.5, 4, "94% O 2p"], [18.2, 59.7, 4, "68% O 2p"], [18.8, 37.4, 2, "50% O 2p, 48% S 3p"], [20.9, 66.4, 2, "44% O 2p, 42% O 2s"], [33.6, 74.0, 4, "68% O 2s, 26% S 3p"], [37.2, 50.0, 2, "50% O 2s, 35% S 3s"], [525.1, 793.8, 6, "100% O 1s", "DFT's"]], "BEB_cross_section_Å²": {"15 eV": 0.125, "20 eV": 1.11, "30 eV": 3.21, "50 eV": 5.41, "70 eV": 6.25, "100 eV": 6.53, "200 eV": 5.73, "500 eV": 3.63, "1000 eV": 2.27}, "its_peak": {"eV": 100, "Å²": 6.53}, "BEB_rate_coefficient_for_Maxwellian_electrons_m³_per_s": {"kT = 2 eV": 2.7e-17, "kT = 3 eV": 3.9e-16, "kT = 5 eV": 4.1e-15, "kT = 10 eV": 3e-14}, "agreement": "Its first level, at 12.99 eV, is within 1% of ωB97M-V's vertical ionisation energy. Its peak is 15% above that on Hartree–Fock's levels, and its rate at kT = 3 eV is 45% above theirs."}, "in_ωB97M-V": {"dipole_moment_D": 0.0, "mean_polarisability_Å³": 4.18}, "atoms_in_ωB97X-D3(BJ)_Å": "S 0.000 0.000 0.000; O 0.389 -0.862 -1.058; O -0.023 1.405 -0.201; O -0.366 -0.543 1.259", "run_times": ["ωB97X-D3(BJ) relaxations of a neutral species, with its vibrations, and its single points in four functionals and with spin–orbit coupling, and its ions at that structure, its Hartree–Fock orbitals and its dipole in small fields, in PySCF (4 atoms): 133 s on 4 vCPUs (AMD EPYC).", "ωB97X-D3(BJ) single points of a neutral and its cation, with the neutral's Hartree–Fock orbitals and G0W0 levels, in PySCF (4 atoms): 22 s on 4 vCPUs (AMD EPYC)."]}